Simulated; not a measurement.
{"formula": "C5H9CdClN2S3", "space_group": "P-1", "property": "band gap", "method": {"name": "HSE06, without phonons or spin–orbit coupling, but for the values that name the coupling", "program": "dft"}, "structure": {"cell": {"a": 7.897, "b": 8.653, "c": 8.982, "alpha": 107.05, "beta": 106.66, "gamma": 95.46}, "sites": [["N", "2i", 0.0865, 0.4947, 0.3494], ["N", "2i", 0.301, 0.8607, 0.3948], ["H", "2i", 0.0351, 0.7001, 0.0993], ["H", "2i", 0.0066, 0.2213, 0.5969], ["H", "2i", 0.0672, 0.1268, 0.9191], ["H", "2i", 0.1215, 0.062, 0.6414], ["H", "2i", 0.1521, 0.3244, 0.0806], ["H", "2i", 0.2237, 0.2134, 0.5746], ["H", "2i", 0.3792, 0.1011, 0.9008], ["H", "2i", 0.5017, 0.2989, 0.0459], ["H", "2i", 0.5108, 0.2378, 0.8404], ["Cd", "2i", 0.3543, 0.6693, 0.522], ["C", "2i", 0.0253, 0.6223, 0.6885], ["C", "2i", 0.0902, 0.2602, 0.9484], ["C", "2i", 0.1366, 0.1891, 0.6431], ["C", "2i", 0.3179, 0.9674, 0.3412], ["C", "2i", 0.4278, 0.2289, 0.9169], ["S", "2i", 0.1835, 0.7846, 0.7473], ["S", "2i", 0.2406, 0.323, 0.8517], ["S", "2i", 0.3327, 0.1139, 0.263], ["Cl", "2i", 0.4953, 0.4811, 0.6899]], "relaxed_in": "r²SCAN+rVV10", "starting_structure": "a measured one from the Crystallography Open Database"}, "values": {"band_gap_eV": 4.91, "gap_type": "direct", "valence_top_at": "Γ", "conduction_bottom_at": "Γ", "least_direct_gap_eV": 4.91, "band_gap_with_spin_orbit_eV": 4.9}, "ground_state": {"method": "r²SCAN+rVV10", "program": "dft", "energy_above_hull_meV_per_atom": 226, "band_gap_eV": 4.16, "magnetic_order": "none"}, "notes_on_the_results": {"notes": ["The gap with spin–orbit coupling is HSE06's, less the 0.01 eV that the coupling takes from the gap in r²SCAN on this structure.", "The remaining notes are on the crystal's structure and ground state.", "Its volume ends 6% smaller than in the measured structure from which it began. The calculation leaves out thermal and zero-point expansion."], "on_the_method": {"known_error": "In our tests on crystals other than halides to which it gave 4 to 6 eV, HSE06 missed 14 measured band gaps by 0.4 eV on average, nearly always too narrow, and 28 edges of absorption by as much, either way."}}, "run_times": {"this_property": ["HSE06 single point with band energies (42 atoms, 18 k-points, bands at 6 k-points): 34 s on 32 vCPUs (AMD EPYC).", "r²SCAN single point, 2 runs (42 atoms): 8 s (3×3×3 k-mesh) and 20 s (96 k-points) on 16 vCPUs (AMD EPYC).", "r²SCAN single point with band energies, 2 runs (42 atoms, 3×3×3 k-mesh): 10 s (bands at 7 k-points) and 28 s (bands at 76 k-points) on 16 vCPUs (AMD EPYC).", "r²SCAN+SOC single point with band energies (42 atoms, 3×3×3 k-mesh, with a search for the band edges over many further k-points): 30 s on 16 vCPUs (AMD EPYC).", "Together these used 44 vCPU-minutes.", "Of these, the runs added for a study of the band edges with spin–orbit coupling (methods run: r²SCAN, r²SCAN+SOC) used 26 vCPU-minutes.", "A calculation may also rest on runs that weren't added for it."]}}